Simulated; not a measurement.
{"formula": "Ta4Nb3Cr", "space_group": "P4/mmm", "property": "relaxed structure and formation energy", "method": {"name": "r²SCAN", "program": "dft", "known_error": "On magnetic metals in our tests, it missed measured formation enthalpies by 0.08 eV per atom and volumes by 2% on average. Its competing phases and elements may have used any of our builds. Put on one zero, their energies agreed within 0.13 meV per atom in nine of ten, but about one magnetic run in fifty ended in another state."}, "notes": ["A learned potential took the relaxation's first steps, and DFT finished it. No distortion of lower symmetry was looked for, except any that an order of spins or orbitals brings, so the crystal may be unstable against one.", "The values with spin–orbit coupling rest on a further run, with no atom moved and the spins started along c. All the others leave it out.", "The hull is built from a list of measured and predicted phases of these elements, in the same method. Most of those were relaxed by a learned potential and then loosely by DFT, which in a few left the potential's cell as it was.", "In our tests the cohesive energies of 22 transition metals missed by 0.4 eV per atom on average, and a compound carries its elements' errors in proportion.", "The states at the Fermi level are averaged over about 0.1 eV.", "A label such as Ta1 counts that element's sites, in the structure's order.", "The formation energy is relative to bcc Ta, bcc Nb and antiferromagnetic bcc Cr.", "Our list of phases has no other structure of this formula, so none was compared.", "r²SCAN puts the magnetic metals Cr, Fe and Co too low in energy beside many of their compounds, so one that has been made can seem unstable, most of all where that element is among its competing phases. In our tests, the formation energies of CoSb, Co₂P, Zr₂Co, HfCo₂, FeGe, FeSi and Cr₃Si lay about 0.1 to 0.2 eV per atom above measured ones, but those of Pt's alloys with Cr or Fe (CrPt₃, FePt, FePt₃ and Fe₃Pt) lay about as far below.", "r²SCAN can give a metal moments that are too large, or that the real one lacks, and can choose the wrong order."], "caution": "Some of these results are doubtful; see the notes after them.", "structure": {"cell": {"a": 3.239, "c": 13.161}, "sites": [["Ta", "2g", 0, 0, 0.1293], ["Ta", "2g", 0, 0, 0.3865], ["Nb", "1c", 0.5, 0.5, 0], ["Nb", "2h", 0.5, 0.5, 0.2561], ["Cr", "1d", 0.5, 0.5, 0.5]], "relaxed_in": "r²SCAN", "before_relaxation": {"source": "a calculated one from the Alexandria database", "space_group": "P4/mmm", "cell": {"a": 3.246, "c": 13.246}, "sites": [["Ta", "2g", 0, 0, 0.1293], ["Ta", "2g", 0, 0, 0.3869], ["Nb", "1c", 0.5, 0.5, 0], ["Nb", "2h", 0.5, 0.5, 0.2567], ["Cr", "1d", 0.5, 0.5, 0.5]]}}, "values": {"formation_energy_eV_per_atom": 0.054, "energy_above_hull_meV_per_atom": 60, "cohesive_energy_eV_per_atom": 6.77, "band_gap_eV": 0.0, "states_at_fermi_level_per_eV_per_atom": 1.18, "unenhanced_sommerfeld_coefficient_mJ_per_K2_per_mol_of_atoms": 2.78, "density_g_per_cm3": 12.68, "volume_Å3_per_atom": 17.26, "magnetic_order": "antiferromagnetic", "kind_of_order_is_decided_in_this_method": false, "net_moment_μB_per_formula_unit": 0.0, "formation_energy_with_spin_orbit_eV_per_atom": 0.051, "band_gap_with_spin_orbit_eV": 0.0, "states_at_fermi_level_with_spin_orbit_per_eV_per_atom": 1.2, "dimensions_of_bonding": 3, "is_polar": false, "nearest_neighbours_Å": {"Ta–Cr": 2.73, "Ta–Nb": 2.83}, "neighbours": {"Ta1": "8 Nb (4 at 2.83 and 4 at 2.85 Å) and 6 Ta (4 at 3.24, 1 at 3.38 and 1 at 3.40 Å)", "Ta2": "4 Cr at 2.73 Å, 4 Nb at 2.86 Å and 6 Ta (1 at 2.99, 4 at 3.24 and 1 at 3.38 Å)", "Nb1": "8 Ta at 2.85 Å and 6 Nb (4 at 3.24 and 2 at 3.37 Å)", "Nb2": "8 Ta (4 at 2.83 and 4 at 2.86 Å), 1 Cr at 3.21 Å and 5 Nb (4 at 3.24 and 1 at 3.37 Å)", "Cr": "8 Ta at 2.73 Å and 2 Nb at 3.21 Å"}, "shortest_distances_of_other_pairs_Å": {"Cr–Cr": 3.24}, "lowest_mixture_of_other_formulas": [{"formula": "Ta2Nb3", "space_group": "C2/m", "share_of_atoms": 0.625, "formation_energy_eV_per_atom": -0.005, "structure_is_by_analogy": true}, {"formula": "Ta", "space_group": "P-42_1m", "share_of_atoms": 0.25, "formation_energy_eV_per_atom": -0.01, "lies_below_the_elements_reference": true, "structure_is_from": "the Materials Project"}, {"formula": "Cr", "share_of_atoms": 0.125}], "energy_above_that_mixture_meV_per_atom": 60}, "notes_on_the_results": {"notes": ["The magnetic order is undecided, since the lowest states are too close to rank with confidence."]}, "run_times": {"relaxation_and_ground_state": ["The learned potential PET-OMat, first guess at the structure, which DFT may not use (8 atoms): 10 s on 4 vCPUs (AMD EPYC).", "r²SCAN single point, 11 runs: from 9 s (8 atoms, 256 k-points, light settings) to 36 s (16 atoms, 128 k-points, spin-polarised, light settings) on 4 vCPUs (AMD EPYC), summing to 4.7 min.", "r²SCAN single point, 9 runs (spin-polarised): from 14 s (8 atoms, 1,024 k-points) to 1.9 min (32 atoms, 256 k-points) on 16 vCPUs (AMD EPYC), summing to 5.1 min.", "r²SCAN relaxation, 10 runs (spin-polarised): from 15 s (8 atoms, 256 k-points, 6 steps) to 3.0 min (32 atoms, 256 k-points, 5 steps) on 16 vCPUs (AMD EPYC), summing to 7.7 min.", "r²SCAN single point with band energies (16 atoms, 324 k-points, bands at 100 k-points, spin-polarised): 45 s on 16 vCPUs (AMD EPYC).", "r²SCAN single point with density of states (16 atoms, 98 k-points, 784-point k-mesh for the density of states, spin-polarised): 25 s on 16 vCPUs (AMD EPYC).", "r²SCAN+SOC single point with density of states (16 atoms, 98 k-points, 784-point k-mesh for the density of states): 70 s on 16 vCPUs (AMD EPYC).", "Together these used 4.4 vCPU-hours."]}}